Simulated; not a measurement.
{"formula": "Sc5TiPt6", "space_group": "Immm", "property": "relaxed structure and formation energy", "method": {"name": "r²SCAN", "program": "our DFT code", "known_error": "On alloys and other crystals with few anions or none in our tests, it missed measured formation enthalpies by 0.05 eV per atom and volumes by 1.5% on average. Its competing phases and elements may have used any of our builds. Put on one zero, their energies agreed within 0.13 meV per atom in nine of ten, but about one magnetic run in fifty ended in another state."}, "notes": ["A learned potential took the relaxation's first steps, and DFT finished it. No distortion of lower symmetry was looked for, except any that an order of spins or orbitals brings, so the crystal may be unstable against one.", "The values with spin–orbit coupling rest on a further run, with no atom moved. All the others leave it out. In our tests on six compounds, our DFT code and VASP differed by 0.01 eV per atom on average in the coupling's effect on the formation energy.", "The hull is built from a list of measured and predicted phases of these elements, in the same method. Most of those were relaxed by a learned potential and then loosely by DFT, which in a few left the potential's cell as it was.", "In our tests the cohesive energies of 22 transition metals missed by 0.4 eV per atom on average, and a compound carries its elements' errors in proportion.", "The states at the Fermi level are averaged over about 0.1 eV.", "A label such as Sc1 counts that element's sites, in the structure's order.", "The formation energy is relative to hcp Sc (ferromagnetic in r²SCAN, unlike the real metal; the moments lower that metal by about 40 meV per Sc atom), ω-Ti (lower in r²SCAN than its usual form) and fcc Pt.", "Our list of phases has no other structure of this formula, so none was compared."], "structure": {"cell": {"a": 4.589, "b": 6.533, "c": 14.001}, "sites": [["Sc", "2a", 0, 0, 0], ["Sc", "4i", 0, 0, 0.328], ["Sc", "4j", 0.5, 0, 0.1656], ["Ti", "2d", 0.5, 0, 0.5], ["Pt", "4h", 0, 0.2307, 0.5], ["Pt", "8l", 0, 0.2613, 0.1542]], "relaxed_in": "r²SCAN", "before_relaxation": {"source": "a calculated one from the Alexandria database", "space_group": "Immm", "cell": {"a": 4.621, "b": 6.589, "c": 13.972}, "sites": [["Sc", "2a", 0, 0, 0], ["Sc", "4i", 0, 0, 0.3288], ["Sc", "4j", 0.5, 0, 0.1653], ["Ti", "2d", 0.5, 0, 0.5], ["Pt", "4h", 0, 0.2307, 0.5], ["Pt", "8l", 0, 0.2596, 0.1566]]}}, "values": {"formation_energy_eV_per_atom": -1.222, "energy_above_hull_meV_per_atom": 50, "cohesive_energy_eV_per_atom": 6.13, "band_gap_eV": 0.0, "states_at_fermi_level_per_eV_per_atom": 0.7, "unenhanced_sommerfeld_coefficient_mJ_per_K2_per_mol_of_atoms": 1.65, "density_g_per_cm3": 11.42, "volume_Å3_per_atom": 17.49, "magnetic_order": "none", "formation_energy_with_spin_orbit_eV_per_atom": -1.201, "band_gap_with_spin_orbit_eV": 0.0, "states_at_fermi_level_with_spin_orbit_per_eV_per_atom": 0.66, "dimensions_of_bonding": 3, "is_polar": false, "nearest_neighbours_Å": {"Ti–Pt": 2.66, "Sc–Pt": 2.75}, "neighbours": {"Sc1": "8 Pt (4 at 2.75 and 4 at 2.89 Å), 4 Sc at 3.26 Å and 2 Ti at 3.27 Å", "Sc2": "8 Pt (4 at 2.79, 2 at 2.84 and 2 at 2.97 Å), 4 Sc (2 at 3.23 and 2 at 3.27 Å) and 2 Ti at 3.33 Å", "Sc3": "8 Pt (4 at 2.86, 2 at 2.91 and 2 at 2.97 Å) and 6 Sc (2 at 3.23, 2 at 3.26 and 2 at 3.27 Å)", "Ti": "8 Pt (4 at 2.66 and 4 at 2.75 Å) and 6 Sc (2 at 3.27 and 4 at 3.33 Å)", "Pt1": "2 Ti at 2.75 Å, 6 Sc (2 at 2.84, 2 at 2.89 and 2 at 2.91 Å) and 5 Pt (1 at 3.01 and 4 at 3.15 Å)", "Pt2": "1 Ti at 2.66 Å, 7 Sc at 2.75 to 2.97 Å and 3 Pt (1 at 3.12 and 2 at 3.15 Å)"}, "lowest_mixture_of_other_formulas": [{"formula": "ScPt", "space_group": "Cmcm", "share_of_atoms": 0.5, "formation_energy_eV_per_atom": -1.32, "structure_is_from": "OQMD"}, {"formula": "Sc2TiPt3", "space_group": "Immm", "share_of_atoms": 0.5, "formation_energy_eV_per_atom": -1.225, "structure_is_from": "Alexandria"}], "energy_above_that_mixture_meV_per_atom": 50}, "notes_on_the_results": {"notes": ["The ScPt in the mixture lies 15 meV per atom below a measured form, which is in space group Pm-3m (COD 1523662).", "No lower state came from starting with parallel or opposed spins."]}, "run_times": {"relaxation_and_ground_state": ["The learned potential PET-MAD, first guess at the structure, which DFT may not use (12 atoms): 13 s on 4 vCPUs (AMD EPYC).", "Our DFT code, r²SCAN single point, 8 runs (12 atoms): from 10 s (160 k-points, light settings) to 23 s (48 k-points, spin-polarised) on 4 vCPUs (Intel Xeon), summing to 2.1 min.", "Our DFT code, r²SCAN single point, 5 runs: from 18 s (12 atoms, 480 k-points) to 55 s (24 atoms, 80 k-points, spin-polarised, light settings) on 16 vCPUs, summing to 2.9 min.", "Our DFT code, r²SCAN relaxation, 2 runs (12 atoms): 9 s (200 k-points, 5 steps) and 37 s (480 k-points, 4 steps) on 16 vCPUs.", "Our DFT code, r²SCAN single point with band energies (12 atoms, 240 k-points, bands at 175 k-points): 10 s on 16 vCPUs (AMD EPYC).", "Our DFT code, r²SCAN single point with density of states (12 atoms, 135 k-points, 1,080-point k-mesh for the density of states): 17 s on 16 vCPUs (Intel Xeon).", "Our DFT code, r²SCAN+SOC single point with density of states (12 atoms, 135 k-points, 1,080-point k-mesh for the density of states): 27 s on 16 vCPUs (AMD EPYC).", "Together these used 83 vCPU-minutes."]}}